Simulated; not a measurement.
{"series": "CH3C(O)CC(CH)O* → CH2C(O)CC(CH)O* + H*, on the clean faces of conductors", "what_changes": "the face", "about": "These values are gathered from the members' own records, and the series may have further members that aren't given here. A pair of members is compared in the methods that have both. The methods disagree on it if two put it in opposite orders, each by more than any stated margin, and it's otherwise too close to tell if one is within that margin. Signs are counted likewise. A percentage is null where the mean size is within the margin. Agreement between methods doesn't show that they're right.", "quantities": [{"quantity": "the reaction's energy, in eV", "methods_and_checks": ["Plane-wave PAW DFT. rev-vdW-DF2 made the structures and vibrations, from starts that learned potentials proposed, and r²SCAN+rVV10, optB88-vdW and RPBE are single points on those structures. optB88-vdW is close kin to rev-vdW-DF2, so their agreement shows little, and RPBE has no dispersion, so it binds large fragments too weakly. A star marks what is adsorbed. Each fragment is alone in its cell on a clean face, where a film that grows is crowded and rough. Energies are electronic, with no zero-point energy unless they say so. Against 9 binding energies of H, O and small molecules on Ru, Rh and Ir, derived from measurements, the mean absolute error was 0.33 eV (29% of the mean size) in rev-vdW-DF2, 0.49 (43%) in r²SCAN+rVV10, 0.33 (29%) in optB88-vdW and 0.29 (25%) in RPBE. In rev-vdW-DF2, all of them were too strong. RPBE's error is mostly that of NH₃ and two alkanes, which it binds too weakly or not at all. In rev-vdW-DF2, 7 differences between them of over 0.2 eV (0.61 on average) were 25% off, and 100% had the right sign. So rev-vdW-DF2 missed our pass mark (0.2 eV and 25%, with differences under 50% off and 85% right in sign). Trends between faces are barely tested. No measured case had a halogen, a precursor or a large ligand, or was on Mo or a compound."], "members": [{"member": "Ir(211)", "rev-vdW-DF2": -0.44, "r²SCAN+rVV10": -0.49, "optB88-vdW": -0.41, "RPBE": -0.4}, {"member": "Mo(110)", "rev-vdW-DF2": 0.01, "r²SCAN+rVV10": -0.07, "optB88-vdW": 0.07, "RPBE": 0.18}], "agreement": {"margin": 0.05, "all methods but RPBE": {"on_each_member's_sign": {"agree": 1, "disagree": 1}, "on_each_pair's_order": {"agree": 1, "disagree": 0}}, "all methods": {"on_each_member's_sign": {"agree": 1, "disagree": 1}, "on_each_pair's_order": {"agree": 1, "disagree": 0}}, "r²SCAN+rVV10 against rev-vdW-DF2": {"on_each_member's_sign": {"agree": 1, "disagree": 0, "too_close_to_tell": 1}, "on_each_pair's_order": {"agree": 1, "disagree": 0}, "mean_difference": -0.065, "mean_absolute_difference_as_percent_of_the_mean_size": 28.9, "mean_absolute_difference_in_changes_between_members_as_percent_of_their_mean_size": 6.7}, "optB88-vdW against rev-vdW-DF2": {"on_each_member's_sign": {"agree": 1, "disagree": 0, "too_close_to_tell": 1}, "on_each_pair's_order": {"agree": 1, "disagree": 0}, "mean_difference": 0.045, "mean_absolute_difference_as_percent_of_the_mean_size": 20.0, "mean_absolute_difference_in_changes_between_members_as_percent_of_their_mean_size": 6.7}, "RPBE against rev-vdW-DF2": {"on_each_member's_sign": {"agree": 1, "disagree": 0, "too_close_to_tell": 1}, "on_each_pair's_order": {"agree": 1, "disagree": 0}, "mean_difference": 0.105, "mean_absolute_difference_as_percent_of_the_mean_size": 46.7, "mean_absolute_difference_in_changes_between_members_as_percent_of_their_mean_size": 28.9}}}, {"quantity": "the barrier, as the rise from the reactants to the highest of them, the top and the products, in eV", "methods_and_checks": ["Plane-wave PAW DFT. rev-vdW-DF2 made the structures and vibrations, from starts that learned potentials proposed, and r²SCAN+rVV10, optB88-vdW and RPBE are single points on those structures. optB88-vdW is close kin to rev-vdW-DF2, so their agreement shows little, and RPBE has no dispersion, so it binds large fragments too weakly. A star marks what is adsorbed. Each fragment is alone in its cell on a clean face, where a film that grows is crowded and rough. Energies are electronic, with no zero-point energy unless they say so. Against 15 barriers of small molecules on Ru, Rh, Ir and NiAl, derived from measurements (three are those of functionals that match molecular beams, one of them RPBE), the mean absolute error was 0.41 eV (46% of the mean size) in rev-vdW-DF2, 0.50 (55%) in r²SCAN+rVV10, 0.35 (39%) in optB88-vdW and 0.16 (18%) in RPBE. On average rev-vdW-DF2 put the 7 from the gas 0.56 eV (77%) too low, the 5 splittings on the surface 0.29 eV (31%) too low and the 3 recombinations 0.28 eV (22%) too high. In rev-vdW-DF2, 29 differences between them of over 0.2 eV (0.87 on average) were 58% off, and 86% had the right sign. So rev-vdW-DF2 missed our pass mark (0.2 eV and 25%, with differences under 50% off and 85% right in sign). RPBE met it. Trends between faces are barely tested. No measured case had a halogen, a precursor or a large ligand, or was on Mo or a silicide."], "members": [{"member": "Ir(211)", "rev-vdW-DF2": 0.71, "r²SCAN+rVV10": 0.65, "optB88-vdW": 0.79, "RPBE": 0.91}, {"member": "Mo(110)", "rev-vdW-DF2": 0.87, "r²SCAN+rVV10": 0.91, "optB88-vdW": 0.96, "RPBE": 1.0}], "agreement": {"margin": 0.05, "all methods but RPBE": {"on_each_member's_sign": {"agree": 2, "disagree": 0}, "on_each_pair's_order": {"agree": 1, "disagree": 0}}, "all methods": {"on_each_member's_sign": {"agree": 2, "disagree": 0}, "on_each_pair's_order": {"agree": 1, "disagree": 0}}, "r²SCAN+rVV10 against rev-vdW-DF2": {"on_each_member's_sign": {"agree": 2, "disagree": 0}, "on_each_pair's_order": {"agree": 1, "disagree": 0}, "mean_difference": -0.01, "mean_absolute_difference_as_percent_of_the_mean_size": 6.3, "mean_absolute_difference_in_changes_between_members_as_percent_of_their_mean_size": 62.5}, "optB88-vdW against rev-vdW-DF2": {"on_each_member's_sign": {"agree": 2, "disagree": 0}, "on_each_pair's_order": {"agree": 1, "disagree": 0}, "mean_difference": 0.085, "mean_absolute_difference_as_percent_of_the_mean_size": 10.8, "mean_absolute_difference_in_changes_between_members_as_percent_of_their_mean_size": 6.2}, "RPBE against rev-vdW-DF2": {"on_each_member's_sign": {"agree": 2, "disagree": 0}, "on_each_pair's_order": {"agree": 1, "disagree": 0}, "mean_difference": 0.165, "mean_absolute_difference_as_percent_of_the_mean_size": 20.9, "mean_absolute_difference_in_changes_between_members_as_percent_of_their_mean_size": 43.8}}}]}